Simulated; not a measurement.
{"formula": "Mn4AuGeC2", "space_group": "P-6m2", "property": "orbital make-up of the electronic states", "method": {"name": "r²SCAN, with Löwdin's projections of the states", "program": "our DFT code", "known_error": "In our tests on 61 crystals, our DFT code and VASP agreed within 0.05 eV on a centre and 1 point on a share nine times in ten, but another choice of orbitals often changes a share by 10 to 60% of itself, and typically moves a centre by 0.1 eV, or by 0.3 for an early metal's d and 0.7 for a metal's p."}, "notes": ["Our DFT code projects the states on free atoms' orbitals, made orthogonal by Löwdin's method, and our own script averages over energy, so counts and shares are approximate.", "A shell's centre is the mean energy of the middle 80% of its filled states, over all its element's atoms, and its marks are the means around their 10% and 90% points. Its count includes its share of the bonds, so a formally empty shell has one too.", "Energies are from the Fermi level, and states are counted down to −12 eV, or −17 for Ge 4s, Ge 4p and C 2p. A shell may have gaps between its marks, so its centre is a mean and needn't be a level. Weight in a distant band can pull a mark far out, and the centre too.", "Densities of states are of both spins, and are converged to about 5%, except beside narrow peaks and in dips. Those at the Fermi level are averaged over about 0.1 eV, so beside a steep edge they take in its tail.", "The rest of the states lies in shells that aren't named, such as most elements' outer s, or in no orbital, as between the atoms. Most metals' empty p shells aren't projected on, so their neighbours' counts and shares take in part of that weight.", "These states are calculated without spin–orbit coupling, which would split Au 5d.", "The remaining notes are on the crystal's structure and ground state.", "r²SCAN can give a metal moments that are too large, or that the real one lacks, and can choose the wrong order."], "caution": "The crystal's structure or ground state is in some doubt; see the notes after the results.", "values": {"filled_shells": {"Mn 3d": {"electrons_per_atom": 5.6, "centre_eV": -3.07, "lower_mark_eV": -5.8, "upper_mark_eV": -1.1}, "Au 5d": {"electrons_per_atom": 9.7, "centre_eV": -4.85, "lower_mark_eV": -6.4, "upper_mark_eV": -2.7}, "Ge 4s": {"electrons_per_atom": 1.5, "centre_eV": -9.45, "lower_mark_eV": -12.5, "upper_mark_eV": -4.4}, "Ge 4p": {"electrons_per_atom": 2.9, "centre_eV": -4.52, "lower_mark_eV": null, "upper_mark_eV": -1.5}, "C 2p": {"electrons_per_atom": 3.4, "centre_eV": -5.35, "lower_mark_eV": -7.2, "upper_mark_eV": -3.1}}, "states_at_the_fermi_level_per_eV_per_atom": 0.44, "mean_states_per_eV_per_atom_in_ranges_from_the_fermi_level": {"−1.5 to 0 eV": 0.4, "−0.3 to 0 eV": 0.33, "0 to 0.3 eV": 0.56, "0 to 1.5 eV": 0.63}, "shares_at_the_fermi_level_percent": {"Mn 3d": 76, "C 2p": 7, "Ge 4p": 5, "Au 5d": 1, "Ge 4s": 1, "the rest": 10}, "states_at_the_fermi_level_per_eV_per_atom_of_its_element": {"Mn 3d": 0.66, "Au 5d": 0.049, "Ge 4s": 0.036, "Ge 4p": 0.18, "C 2p": 0.13}}, "structure": {"cell": {"a": 2.92, "c": 12.66}, "sites": [["Mn", "2g", 0, 0, 0.344], ["Mn", "2h", "1/3", "2/3", 0.1744], ["Au", "1a", 0, 0, 0], ["Ge", "1d", "1/3", "2/3", 0.5], ["C", "2i", "2/3", "1/3", 0.2577]], "relaxed_in": "r²SCAN", "starting_structure": "a calculated one from the Open Quantum Materials Database"}, "ground_state": {"method": "r²SCAN", "program": "our DFT code", "energy_above_hull_meV_per_atom": 125, "magnetic_order": "antiferromagnetic", "kind_of_order_is_decided_in_this_method": false}, "notes_on_the_results": {"notes": ["Part of Ge 4p lies far down, among the s bands, which pull its lower mark down to −9.7 eV, so that isn't given as a value.", "Within 1.5 eV of the Fermi level the density of states, per eV and atom and averaged over about 0.1 eV, is highest (0.71) at +0.30 eV. Within 1.5 eV of the Fermi level it is lowest (0.28) at −0.60 eV.", "The remaining notes are on the crystal's structure and ground state.", "The magnetic order is undecided, since the lowest states are too close to rank with confidence."]}, "run_times": {"this_property": ["Our DFT code, r²SCAN single point with density of states (16 atoms, 588 k-points, 2,028-point k-mesh for the density of states, spin-polarised): 65 s on 16 vCPUs (AMD EPYC)."]}}